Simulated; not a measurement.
{"material": "amorphous SiO₂/largely crystalline HfO₂ with an oxide layer of Tc", "family": "dipole layers between amorphous silica and largely crystalline hafnia", "design": {"dopant": "Tc", "codopant": null, "share": 50}, "added_cations_1e14_per_cm2": {"Tc": 7.26}, "method": "Learned potentials made this structure. NEP89 quenched the two films, and PET-MAD relaxed them, and then, with every mass set to 25 u, melted the middle of the stack at 5000 K, held it at 3200 K for 4.5 ps, cooled it to 1400 K in 9 ps and then to 100 K, and relaxed it. r²SCAN at 500 eV (PAW, Γ point, dipole correction) then relaxed it for up to 12 steps, towards 0.12 eV/Å. Atoms tagged 0 stayed where the potentials put them, and those tagged 2 moved as one body. The undoped stacks' and crystalline oxides' values were calculated beforehand in the DFT code, with the same PAW files. A threshold shift is the vacuum step of a blank, which is the same stack with a layer of HfO₂, less this stack's. In trials with Tc alone, no chain of bonds joined the silica to the hafnia in 8 of 11 cells. The shift of such a cell is that of two separate faces with the oxide between them, and not of a bonded gate stack.", "check_against_measurements": "This method missed its check: for six elements, differences between mean shifts were 0.32 V off, where 0.25 was allowed and predicting no change gives 0.44. That supports a large change's direction, and not its size. The other quantities are unchecked. No measured shift was compared for Tc.", "limits": "There is no silicon channel, gate metal or fixed charge, and the layer was put at the interface by hand. The potentials have no explicit long-range electrostatics. PET-MAD's energies favour large dipoles more than r²SCAN's do, so it probably exaggerates differences between layers. The slab's free faces can set its gap. The melt's height is fixed by an assumed volume for each oxide, which the added thickness mostly repeats.", "note": "This is one small glass. Its step scatters from glass to glass by 0.6 to 1.2 V, depending on the layer, so only the mean of many is a prediction. A state's shares are as the DFT code divides it among the atoms, and another division would give other shares.", "zero_of_the_shifts": "The blank only adds HfO₂ to HfO₂, which should shift nothing, yet its vacuum step lies 0.26 ± 0.05 V from that of the stack with no layer, for an unknown cause. So the zero of these shifts is unsure by about that much, and those from the blank were mostly more negative than the measured ones.", "r2SCAN": {"vacuum_step_hafnia_less_silica_eV": -3.178, "slab_gap_eV": 0.723, "highest_filled_state_shares": {"Si": 0.03, "O": 0.97, "Hf": 0.0, "Tc": 0.0}, "lowest_empty_state_shares": {"Si": 0.0, "O": 0.47, "Hf": 0.04, "Tc": 0.49}, "threshold_shift_V": 2.326, "largest_force_left_eV_per_angstrom": 1.199, "dopants": {"Tc": {"effective_coordination_number": 3.81, "oxygen_bond_angstrom": 1.718, "share_of_its_oxygens_on_Si": 0.0, "share_of_its_oxygens_on_Hf": 0.39}}, "Si_O_Si_bridges": 48, "oxygens_on_one_Si": 0, "O_O_bonds": 0}, "structure_from_the_learned_potentials": {"cell_angstrom": [10.5, 10.5, 32.0], "elements": "Si O Si O O O O O O Si O O O O Si Si O Si O Si O O O O Si O Si Si O O Si O O Si Si Si O O O Si O Si O O O Si Si Si Si O O O O O O O O O O O Si Si O O Si O O Si O O O O O O O Hf Hf O O Hf O O O Hf O O Hf O Hf O O Hf O Hf O O Hf Hf O O Hf O O Hf O O O O Hf Hf Hf O O O O O Hf O Hf O O O O O O O O Hf Hf O O O Hf Hf Hf O O O O O O Hf Hf O O O O Tc O O O O O O O O O O O O O Tc Tc Tc O Tc O O Tc Tc O O Tc O O O O O O O", "tags": "000101000011010100011110011110011111011001010010000110010001110111100011112121111121212121212111112212112121222211122122222112111221221212221222111111111111111111111111111111111111", "positions_angstrom": [[9.522, 5.212, 6.248], [1.116, 10.161, 7.459], [8.882, 2.516, 6.241], [1.519, 9.877, 11.51], [2.77, 6.05, 5.416], [8.234, 2.928, 12.231], [8.828, 3.955, 5.464], [6.67, 3.954, 8.814], [2.35, 8.626, 5.534], [1.227, 9.735, 5.869], [0.422, 7.53, 12.281], [9.159, 5.507, 12.31], [7.623, 1.512, 5.974], [4.59, 8.312, 9.872], [9.323, 7.994, 6.188], [3.392, 4.421, 8.992], [2.025, 3.406, 5.153], [4.542, 7.228, 8.699], [2.175, 1.933, 7.204], [2.679, 0.395, 10.98], [8.58, 1.189, 10.329], [0.767, 1.874, 9.349], [2.364, 1.922, 11.396], [5.944, 7.46, 7.88], [6.15, 8.318, 6.5], [4.075, 10.308, 11.543], [9.417, 7.05, 11.845], [10.276, 8.03, 9.251], [2.788, 0.308, 9.347], [8.635, 5.38, 7.616], [1.447, 2.0, 5.747], [7.39, 9.352, 10.286], [6.204, 2.095, 10.748], [7.233, 9.199, 11.908], [9.241, 4.044, 11.588], [1.336, 2.866, 10.547], [1.71, 0.561, 5.026], [4.281, 3.115, 9.304], [5.788, 8.521, 12.23], [3.375, 7.465, 5.984], [9.518, 6.581, 5.406], [7.557, 1.625, 11.532], [7.717, 8.217, 6.08], [4.25, 5.761, 9.341], [3.365, 7.484, 7.609], [2.111, 4.739, 6.13], [1.582, 8.248, 11.41], [8.258, 4.146, 8.591], [6.875, 0.624, 7.141], [3.033, 4.495, 7.425], [9.944, 7.774, 7.694], [7.341, 0.266, 12.437], [0.234, 3.419, 11.579], [5.924, 9.937, 6.593], [8.842, 2.826, 7.839], [9.921, 9.578, 9.583], [4.935, 7.755, 5.529], [0.576, 4.932, 6.628], [10.242, 9.147, 5.5], [1.296, 7.834, 9.828], [8.487, 10.29, 9.535], [5.81, 2.652, 9.277], [5.98, 1.523, 8.133], [9.346, 7.096, 10.208], [4.402, 8.716, 11.421], [8.909, 4.303, 10.03], [8.355, 8.144, 12.438], [1.67, 0.915, 8.356], [10.326, 1.927, 5.87], [8.086, 10.448, 7.986], [2.067, 4.178, 9.898], [3.091, 7.857, 11.904], [9.519, 1.828, 16.752], [4.672, 5.205, 19.338], [1.388, 4.613, 26.969], [1.373, 10.26, 21.61], [8.394, 6.058, 25.439], [10.199, 8.808, 20.917], [10.192, 6.228, 21.46], [10.05, 7.667, 22.855], [1.413, 6.25, 23.32], [1.519, 1.019, 23.308], [6.636, 2.222, 24.964], [10.062, 2.353, 22.72], [1.382, 2.169, 26.907], [4.713, 2.184, 19.009], [3.137, 3.465, 26.546], [10.471, 1.079, 21.285], [6.638, 3.472, 26.55], [7.667, 9.24, 19.637], [4.891, 9.863, 26.966], [3.1, 2.435, 22.836], [10.135, 7.465, 24.948], [3.023, 7.539, 22.908], [8.333, 1.195, 23.307], [1.251, 8.753, 22.951], [6.513, 2.987, 18.776], [2.883, 2.235, 19.419], [6.641, 10.192, 25.153], [8.394, 9.87, 26.964], [6.696, 2.344, 22.812], [3.141, 4.936, 25.154], [9.85, 8.632, 18.139], [6.86, 7.554, 22.915], [10.138, 10.191, 25.142], [3.163, 6.159, 21.468], [3.136, 2.215, 24.958], [8.414, 6.181, 23.262], [4.892, 0.806, 25.444], [10.141, 8.719, 26.532], [1.389, 0.803, 25.431], [10.13, 2.219, 24.952], [8.617, 6.661, 19.621], [8.556, 4.158, 15.588], [8.418, 8.731, 22.907], [8.39, 2.177, 26.915], [4.892, 6.054, 25.443], [4.867, 3.639, 22.778], [3.143, 8.717, 26.536], [6.652, 7.47, 24.957], [3.145, 7.463, 24.953], [3.143, 10.188, 25.145], [4.885, 4.615, 26.974], [1.636, 8.226, 17.253], [4.751, 10.048, 19.786], [1.391, 7.422, 26.902], [4.8, 1.062, 23.267], [1.318, 4.997, 21.593], [8.474, 5.015, 21.344], [8.401, 7.426, 26.914], [6.64, 4.942, 25.16], [3.456, 9.336, 22.086], [8.389, 0.81, 25.438], [1.39, 6.049, 25.435], [4.982, 5.145, 21.435], [4.884, 2.172, 26.92], [10.443, 5.334, 17.174], [4.896, 7.423, 26.912], [8.39, 4.62, 26.971], [10.14, 4.936, 25.15], [4.902, 6.55, 23.263], [6.646, 8.72, 26.542], [10.137, 3.466, 26.542], [1.392, 9.863, 26.957], [7.99, 6.524, 16.789], [1.718, 5.891, 19.362], [2.763, 3.821, 18.055], [2.727, 8.931, 18.295], [5.95, 9.673, 16.936], [1.313, 2.793, 15.644], [6.661, 6.25, 21.375], [2.819, 3.623, 20.909], [3.227, 6.147, 16.932], [8.188, 4.2, 18.511], [1.895, 9.642, 19.703], [5.934, 9.139, 22.063], [8.286, 3.622, 22.794], [4.139, 1.758, 15.64], [8.556, 9.794, 16.337], [6.888, 1.249, 15.446], [5.919, 3.646, 16.96], [7.233, 0.237, 16.75], [8.787, 5.053, 16.99], [9.079, 8.326, 19.581], [3.797, 7.68, 18.853], [0.683, 1.557, 16.581], [5.856, 3.22, 14.009], [6.206, 1.159, 21.224], [4.913, 10.39, 21.399], [3.128, 5.479, 18.444], [0.924, 0.091, 15.8], [3.113, 1.108, 21.184], [4.96, 3.22, 15.433], [10.154, 3.791, 21.124], [1.428, 1.508, 18.248], [6.667, 3.764, 20.751], [3.782, 4.395, 15.21], [3.469, 10.169, 17.443], [7.344, 1.267, 18.281], [1.376, 3.561, 23.036]]}, "structure_after_r2SCAN": {"cell_angstrom": [10.5, 10.5, 32.0], "elements": "Si O Si O O O O O O Si O O O O Si Si O Si O Si O O O O Si O Si Si O O Si O O Si Si Si O O O Si O Si O O O Si Si Si Si O O O O O O O O O O O Si Si O O Si O O Si O O O O O O O Hf Hf O O Hf O O O Hf O O Hf O Hf O O Hf O Hf O O Hf Hf O O Hf O O Hf O O O O Hf Hf Hf O O O O O Hf O Hf O O O O O O O O Hf Hf O O O Hf Hf Hf O O O O O O Hf Hf O O O O Tc O O O O O O O O O O O O O Tc Tc Tc O Tc O O Tc Tc O O Tc O O O O O O O", "tags": "000101000011010100011110011110011111011001010010000110010001110111100011112121111121212121212111112212112121222211122122222112111221221212221222111111111111111111111111111111111111", "positions_angstrom": [[9.522, 5.212, 6.248], [1.116, 10.161, 7.459], [8.882, 2.516, 6.241], [1.518, 9.883, 11.511], [2.77, 6.05, 5.416], [8.234, 2.929, 12.238], [8.828, 3.955, 5.464], [6.67, 3.954, 8.814], [2.35, 8.626, 5.534], [1.227, 9.735, 5.869], [0.418, 7.542, 12.282], [9.159, 5.508, 12.312], [7.623, 1.512, 5.974], [4.588, 8.317, 9.873], [9.323, 7.994, 6.188], [3.39, 4.424, 8.99], [2.025, 3.406, 5.153], [4.542, 7.228, 8.699], [2.175, 1.933, 7.204], [2.678, 0.404, 10.982], [8.591, 1.192, 10.322], [0.768, 1.873, 9.354], [2.365, 1.931, 11.408], [5.944, 7.46, 7.88], [6.15, 8.318, 6.5], [4.074, 10.316, 11.544], [9.42, 7.052, 11.835], [10.28, 8.03, 9.248], [2.79, 0.318, 9.352], [8.635, 5.38, 7.616], [1.447, 2.0, 5.747], [7.391, 9.362, 10.286], [6.212, 2.094, 10.74], [7.235, 9.203, 11.901], [9.244, 4.044, 11.582], [1.337, 2.868, 10.544], [1.71, 0.561, 5.026], [4.278, 3.118, 9.305], [5.787, 8.538, 12.235], [3.375, 7.465, 5.984], [9.518, 6.581, 5.406], [7.565, 1.626, 11.514], [7.717, 8.217, 6.08], [4.245, 5.765, 9.348], [3.365, 7.484, 7.609], [2.111, 4.739, 6.13], [1.584, 8.256, 11.406], [8.258, 4.146, 8.591], [6.875, 0.624, 7.141], [3.033, 4.495, 7.425], [9.944, 7.774, 7.694], [7.358, 0.27, 12.435], [0.231, 3.408, 11.587], [5.924, 9.937, 6.593], [8.842, 2.826, 7.839], [9.925, 9.575, 9.592], [4.935, 7.755, 5.529], [0.576, 4.932, 6.628], [10.242, 9.147, 5.5], [1.298, 7.834, 9.831], [8.495, 10.29, 9.529], [5.806, 2.656, 9.268], [5.98, 1.523, 8.133], [9.348, 7.095, 10.206], [4.4, 8.725, 11.418], [8.912, 4.298, 10.032], [8.348, 8.135, 12.438], [1.67, 0.915, 8.356], [10.326, 1.927, 5.87], [8.086, 10.448, 7.986], [2.062, 4.182, 9.899], [3.091, 7.868, 11.911], [8.643, 2.15, 15.947], [3.847, 4.965, 18.881], [0.552, 4.4, 26.412], [0.658, 10.015, 21.116], [7.558, 5.845, 24.882], [9.775, 8.572, 20.351], [9.246, 5.966, 20.775], [9.264, 7.392, 22.242], [0.506, 6.015, 22.713], [0.723, 0.776, 22.766], [5.801, 2.009, 24.406], [9.215, 2.116, 22.117], [0.546, 1.956, 26.35], [3.788, 1.912, 18.425], [2.301, 3.252, 25.989], [9.755, 0.853, 20.72], [5.802, 3.259, 25.993], [7.266, 10.072, 19.631], [4.056, 9.65, 26.409], [2.236, 2.232, 22.294], [9.299, 7.252, 24.391], [2.162, 7.282, 22.348], [7.478, 0.996, 22.729], [0.451, 8.535, 22.525], [5.438, 2.994, 18.254], [1.921, 1.814, 18.813], [5.806, 9.979, 24.596], [7.558, 9.657, 26.407], [5.846, 2.165, 22.262], [2.306, 4.723, 24.597], [8.858, 9.029, 17.708], [6.096, 7.293, 22.344], [9.302, 9.978, 24.585], [2.295, 5.837, 20.954], [2.3, 2.002, 24.401], [7.625, 6.029, 22.797], [4.056, 0.593, 24.887], [9.306, 8.506, 25.975], [0.553, 0.59, 24.874], [9.294, 2.006, 24.395], [7.404, 7.294, 19.228], [7.64, 4.553, 15.606], [7.633, 8.464, 21.995], [7.554, 1.964, 26.358], [4.056, 5.841, 24.885], [3.947, 3.431, 22.334], [2.307, 8.504, 25.979], [5.816, 7.257, 24.4], [2.309, 7.25, 24.396], [2.308, 9.975, 24.588], [4.05, 4.402, 26.417], [0.62, 8.297, 16.842], [4.013, 9.756, 19.272], [0.555, 7.209, 26.344], [4.003, 0.818, 22.739], [0.422, 4.723, 20.963], [7.613, 4.703, 20.573], [7.565, 7.213, 26.357], [5.805, 4.729, 24.603], [2.598, 8.995, 21.39], [7.553, 0.597, 24.88], [0.555, 5.836, 24.878], [4.15, 4.923, 20.986], [4.048, 1.959, 26.362], [9.133, 6.154, 17.187], [4.061, 7.21, 26.355], [7.555, 4.407, 26.414], [9.304, 4.723, 24.593], [4.076, 6.343, 22.697], [5.811, 8.507, 25.985], [9.301, 3.253, 25.985], [0.556, 9.65, 26.4], [6.464, 6.737, 16.67], [0.818, 5.484, 18.859], [2.077, 3.569, 17.455], [1.885, 8.926, 17.723], [5.546, 9.688, 16.852], [0.408, 3.44, 15.134], [5.867, 5.966, 20.87], [1.824, 3.229, 20.3], [2.374, 6.04, 16.55], [7.133, 4.495, 18.512], [1.299, 10.136, 18.986], [5.062, 8.964, 21.658], [7.437, 3.418, 22.124], [3.214, 2.154, 14.875], [7.934, 10.088, 15.615], [5.803, 1.158, 14.948], [4.972, 3.802, 16.502], [6.585, 0.379, 16.231], [7.592, 5.522, 16.965], [8.279, 8.763, 19.252], [2.669, 7.605, 18.511], [-0.181, 1.984, 15.73], [5.332, 3.471, 13.606], [5.362, 0.942, 20.656], [4.123, 10.201, 20.875], [2.279, 5.19, 17.969], [0.138, 0.738, 14.652], [2.463, 0.866, 20.727], [4.183, 3.536, 14.83], [9.305, 3.499, 20.496], [0.535, 1.592, 17.377], [5.607, 3.458, 20.334], [3.19, 4.856, 14.504], [2.843, 9.774, 16.652], [6.65, 1.599, 17.654], [0.494, 3.333, 22.477]]}, "run_times": ["melt and quench of 2 cells with the learned potential PET-MAD, 64 runs (180 atoms): 2,883 to 8,793 s each on 4 vCPUs (AMD EPYC, Intel Xeon).", "r²SCAN relaxation, 114 runs (180 atoms): 167 to 1,161 s each on 16 vCPUs (AMD EPYC, Intel Xeon).", "HSE06 single point, 4 runs (180 atoms): 916 to 1,909 s each on 16 vCPUs (AMD EPYC, Intel Xeon).", "r²SCAN relaxation (180 atoms): 895 s on 16 vCPUs (AMD EPYC)."]}